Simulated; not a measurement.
{"what": "The passage of one Br atom through monolayer h-BN with a four-atom hole (one B and its three neighbours).", "series": ["Non-metal atoms through monolayer h-BN with a four-atom hole (one B and its three neighbours) (the atom changes)", "Br atoms through openings in monolayer h-BN (the opening changes)"], "method": "Plane-wave PAW DFT in VASP 6.6.1, with Gaussian smearing of 0.01 eV, and a correction of the energy for the cell's dipole. Structures, and every value that names no other method, are from r²SCAN+rVV10 on Γ alone, at its own lattice constant. Structures, paths and vibrations are on quicker settings (450 eV, coarser grids and softer datasets), and the values under energies are single points at 500 eV. At each minimum and top the next lower total moment was tried too. So was the next higher, if the free guest and the empty sheet have that much, if moments were opposed, or if the gap for turning a spin was under 1.2 eV. Where a low-lying state had two or more unpaired electrons on separate atoms, one start with those opposed was tried as well. The values of HSE06+D3(BJ), rev-vdW-DF2, RPBE+D3(0) are single points at those structures, from r²SCAN+rVV10's lowest spin state and any of another total within 0.4 eV, and not their own minima or saddles. D3 is added by the library dftd3, with no three-body term. The periodic cell is neutral, with one guest, and the sheet free-standing, with no substrate or field. Spin is collinear, with no spin–orbit coupling. Energies are static, with no zero-point or thermal terms, except where they say so.", "search": "The learned potential PET-MAD-S 1.6 proposed the structures: it dropped the atom on up to ten spots of each face (or of one, where they're alike) and put it at 16 random places in the sheet, all within 3.1 Å of the defect's middle, and relaxed 3 ways through, of which 1 had its minima relaxed in DFT. The minima and tops given here were then relaxed in r²SCAN+rVV10, with every atom free and the cell fixed, by our own optimiser. A hop's images were roughly relaxed across it, each with a spring to its proposed place, and its saddle was then converged with no spring. A saddle's order was tested only in the guest's own vibrations. The atom was also dropped into the widest channel in r²SCAN+rVV10 itself, and straight over the potential's best landing if that lay within the sheet and no other drop had reached it. The potential disfavours an unbonded atom, so DFT also tried it in the widest straight channel, which promised no lower way. The path is the lowest over all those hops, which may be joined through copies by symmetry. Hops that looked far lower than the highest weren't climbed. No path was tried on which the atom stays behind in place of one of the sheet's, or carries one away, so a lower route may exist.", "lab_check": "This kind missed its only measured barrier: r²SCAN+rVV10 gives 4.2 eV for H through flat graphene, four times the 1.0 eV that one lab infers for it (Sun et al., arXiv:1912.09220), perhaps of another process. H's binding to graphene is within 3% of a value inferred from its lifetime on graphite, and Si's bond in graphene's vacancy within 4% of its imaged length. Six of seven observed sites or moments are right. The exception is H on h-BN, which is seen on B in a thin film, and here rests unbonded. Nothing is checked for the chalcogenides, or for a barrier at a defect.", "known_errors": "The search can miss a lower path or minimum. Two random cases that were searched again, harder and from another seed, gave the same within 1 meV, which is too few to say how often. The cell's size is still untested for atoms. The other functionals are at the main one's lattice constant, so part of their spread is strain. In graphene and h-BN, RPBE gains about 0.8 eV for each Å by which the sheet's bonds lengthen in all, which can be most of a low barrier, and rev-vdW-DF2 a third of that. ", "definitions": "A minimum counts if the guest has pulled none of the sheet's atoms from its place and lies within 3.9 Å of the defect's axis, or else only where no other was found. A landing is the lowest such one that an atom dropped from that side relaxed into, which can lie within the sheet, or any lower one on the paths at over 0.5 Å from the middle on that side, if the way from there has the same top. A barrier is the path's top over that landing, so it leaves out the energy to get away again afterwards. The binding energy is the free atom's and the empty sheet's, less that of the deepest minimum that counts, which needn't lie on the path. A height is over the sheet's middle plane, as that lies about the atom. ", "empty_sheet": {"cell": "B35N33", "lattice_constant_A": 2.498, "faces_are_alike": true, "widest_straight_channel_radius_to_the_nuclei_A": 2.34, "buckling_A": 0.0, "cell_moment_muB": 0, "gap_between_the_cells_levels_at_Γ_eV": {"r²SCAN+rVV10": 4.22, "HSE06+D3(BJ)": 4.97}, "about": "It was relaxed from the lowest form that an earlier search, in our DFT code, had found from starts near the plain cut. One whose atoms have hopped to other sites could be lower.", "largest_move_as_the_opening_relaxed_A": 0.27}, "free_atom_moment_muB": {"r²SCAN+rVV10": 1.0, "HSE06+D3(BJ)": 1.0, "rev-vdW-DF2": 1.0, "RPBE+D3(0)": 1.0}, "energies": {"barrier_from_above_eV": {"r²SCAN+rVV10": 1.54, "HSE06+D3(BJ)": 1.34, "rev-vdW-DF2": 1.55, "RPBE+D3(0)": 1.86}, "binding_energy_eV": {"r²SCAN+rVV10": 1.77, "HSE06+D3(BJ)": 1.66, "rev-vdW-DF2": 1.57, "RPBE+D3(0)": 1.38}, "top_over_the_free_atom_eV": {"r²SCAN+rVV10": -0.23, "HSE06+D3(BJ)": -0.33, "rev-vdW-DF2": -0.02, "RPBE+D3(0)": 0.48}, "deepest_minimum_over_half_a_molecule_of_Br₂_eV": {"r²SCAN+rVV10": -0.62, "HSE06+D3(BJ)": -0.51, "rev-vdW-DF2": -0.34, "RPBE+D3(0)": -0.26}, "top_over_half_a_molecule_of_Br₂_eV": {"r²SCAN+rVV10": 0.92, "HSE06+D3(BJ)": 0.82, "rev-vdW-DF2": 1.22, "RPBE+D3(0)": 1.6}, "deepest_minimum_over_an_adatom_on_the_perfect_sheet_eV": {"r²SCAN+rVV10": -1.25, "HSE06+D3(BJ)": -1.24, "rev-vdW-DF2": -0.99, "RPBE+D3(0)": -0.9}, "top_over_an_adatom_on_the_perfect_sheet_eV": {"r²SCAN+rVV10": 0.29, "HSE06+D3(BJ)": 0.1, "rev-vdW-DF2": 0.57, "RPBE+D3(0)": 0.96}}, "agreement": {"barrier_from_above": "The 4 functionals span 0.52 eV (34% of r²SCAN+rVV10's value), and agree on the sign.", "binding_energy": "The 4 functionals span 0.39 eV (22% of r²SCAN+rVV10's value), and agree on the sign.", "top_over_the_free_atom": "The 4 functionals span 0.81 eV (352% of r²SCAN+rVV10's value), and differ in sign.", "note": "At the top the sheet's bonds are 0.55 Å shorter in all than at the landing. By a fit across our cases, that alone raises RPBE+D3(0)'s value by about 0.4 eV, as the sheet isn't at its own lattice constant, so the spread here isn't that of the fully relaxed methods."}, "the_guest's_vibrations_per_cm": {"about": "Harmonic, and negative where imaginary. The sheet is held still, so the top's lowest, which is taken as the one along the path, can be real. Those under about 100, or 200 for H, are within the noise.", "at_the_landing_from_above": [68, 89, 179], "at_the_top": [-50, 257, 321]}, "what_zero_point_energy_would_add_to_the_barrier_eV": 0.01, "rates": {"about": "Passages a second of an atom at the upper landing, by harmonic transition-state theory with no tunnelling: the prefactor times exp(−barrier/kT). The prefactor has only the guest's own vibrations and zero-point energy, with the sheet held still and soft or imaginary modes taken as at least 50 cm⁻¹, so it's rough, by a factor of ten or more. It leaves out getting away on the far side, and the atom's leaving, pairing or etching the sheet by easier ways.", "at_25_C": {"log10_of_the_prefactor_per_s": 11.5, "log10_of_the_rate_per_s": {"r²SCAN+rVV10": -14.5, "HSE06+D3(BJ)": -11.1, "rev-vdW-DF2": -14.7, "RPBE+D3(0)": -19.9}, "spread_in_decades": 8.8}, "at_400_C": {"log10_of_the_prefactor_per_s": 11.6, "log10_of_the_rate_per_s": {"r²SCAN+rVV10": 0.1, "HSE06+D3(BJ)": 1.6, "rev-vdW-DF2": 0.0, "RPBE+D3(0)": -2.3}, "spread_in_decades": 3.9}}, "landing_from_above": {"height_A": 1.99, "nearest_neighbours_A": {"B": [2.07]}, "moment_in_the_guest's_paw_sphere_muB": 0.12, "guest_bader_charge_e": -0.57, "largest_move_of_a_sheet_atom_A": 0.49, "cell_moment_muB": {"r²SCAN+rVV10": 1.0, "HSE06+D3(BJ)": 1.0, "rev-vdW-DF2": 1.0, "RPBE+D3(0)": 1.0}, "gap_between_the_cells_levels_at_Γ_eV": {"r²SCAN+rVV10": 2.12, "HSE06+D3(BJ)": 2.53}}, "top_of_the_path": {"height_A": -0.01, "nearest_neighbours_A": {"B": [1.92, 1.93]}, "moment_in_the_guest's_paw_sphere_muB": 0.0, "guest_bader_charge_e": -0.65, "largest_move_of_a_sheet_atom_A": 0.46, "sheet_bonds_opened": ["B–B from 2.00 to 2.90 Å"], "cell_moment_muB": {"r²SCAN+rVV10": 1.0, "HSE06+D3(BJ)": 1.0, "rev-vdW-DF2": 1.0, "RPBE+D3(0)": 1.0}, "gap_between_the_cells_levels_at_Γ_eV": {"r²SCAN+rVV10": 0.41, "HSE06+D3(BJ)": 0.79}, "energy_of_deforming_the_sheet_alone_eV": 2.83}, "held_in_the_widest_channel": {"about": "In r²SCAN+rVV10 on the quicker settings, with the atom held at the height at which that is narrowest, and all else roughly relaxed on a spring. It needn't be a minimum or a saddle.", "over_the_free_atom_eV": 1.32}, "path": {"about": "From above to below, in r²SCAN+rVV10 on the quicker settings. Energies count from the landing from above, and the images' include the smearing's entropy. Images are only roughly relaxed, on springs, and can lie a few per cent over a saddle. Of two humps in a hop that mirror each other only one was climbed.", "steps": [{"minimum_eV": 0.0, "height_A": 1.99, "nearest_neighbours_A": {"B": [2.07]}}, {"hop": "climbed", "top_eV": "at one of its ends", "images_height_A": [1.99, 1.98, 1.93, 1.94, 1.92], "images_eV": [0.0, 0.0, 0.01, 0.02, 0.02], "images_cell_moment_muB": [1.0, 1.0, 1.0, 1.0, 1.0]}, {"minimum_eV": 0.02, "height_A": 1.92, "nearest_neighbours_A": {"B": [2.24, 2.27]}}, {"hop": "it gave no reliable top, but its images lie well under the highest hop's", "highest_image_eV": 0.88}, {"minimum_eV": 0.84, "height_A": 1.29, "nearest_neighbours_A": {"B": [2.04, 2.04]}}, {"hop": "climbed", "top_eV": 1.58, "images_height_A": [1.29, 0.89, 0.46, -0.01, -0.46, -0.89, -1.29], "images_eV": [0.84, 1.02, 1.42, 1.58, 1.41, 1.02, 0.84], "images_cell_moment_muB": [1.0, 1.0, 1.0, 1.0, 1.0, 1.0, 1.0]}, {"minimum_eV": 0.84, "height_A": -1.29, "nearest_neighbours_A": {"B": [2.04, 2.04]}}, {"hop": "it gave no reliable top, but its images lie well under the highest hop's", "highest_image_eV": 0.88}, {"minimum_eV": 0.02, "height_A": -1.92, "nearest_neighbours_A": {"B": [2.24, 2.27]}}, {"hop": "a copy of another by symmetry", "top_eV": "at one of its ends", "images_height_A": [-1.92, -1.94, -1.93, -1.98, -1.99], "images_eV": [0.02, 0.02, 0.01, 0.0, 0.0], "images_cell_moment_muB": [1.0, 1.0, 1.0, 1.0, 1.0]}, {"minimum_eV": 0.0, "height_A": -1.99, "nearest_neighbours_A": {"B": [2.07]}}], "crosses_this_far_from_the_axis_A": 0.9}, "structures": {"about": "Cartesian positions in Å, from r²SCAN+rVV10, of the guest and then of 24 of the sheet's atoms about its way.", "cell": [[14.99, 0.0, 0.0], [-7.495, 12.982, 0.0], [0.0, 0.0, 14.0]], "empty": ["B -1.00 2.12 0.00", "N -1.22 3.57 0.00", "B 1.34 -1.93 0.00", "N 2.48 -2.84 0.00", "B 2.34 -0.20 0.00", "N 3.70 -0.73 0.00", "B 1.00 2.12 0.00", "N 2.26 1.31 0.00", "B 0.00 4.33 0.00", "N 1.22 3.57 0.00", "B 3.75 -2.17 0.00", "B 3.61 2.08 0.00", "B -4.95 -0.01 0.00", "N -3.70 -0.73 0.00", "N -4.92 1.43 0.00", "B -2.48 -4.29 0.00", "B -3.75 -2.17 0.00", "N -2.48 -2.84 0.00", "B -2.34 -0.20 0.00", "B -3.61 2.08 0.00", "N -2.26 1.30 0.00", "B 0.00 -4.17 0.00", "B -1.34 -1.93 0.00", "N 0.00 -2.61 0.00"], "landing_from_above": ["Br -1.36 -0.54 2.11", "B -1.03 2.17 0.03", "N -1.22 3.60 -0.05", "B 1.37 -1.97 -0.04", "N 2.51 -2.86 -0.05", "B 2.33 -0.21 -0.01", "N 3.70 -0.74 -0.01", "B 0.98 2.13 0.01", "N 2.24 1.30 0.00", "B 0.00 4.35 -0.04", "N 1.21 3.57 -0.01", "B 3.77 -2.17 -0.02", "B 3.60 2.08 0.00", "B -4.96 0.00 0.11", "N -3.71 -0.71 0.23", "N -4.94 1.44 0.05", "B -2.48 -4.31 0.00", "B -3.73 -2.15 0.12", "N -2.48 -2.86 0.03", "B -2.45 0.00 0.43", "B -3.64 2.13 0.01", "N -2.31 1.41 0.08", "B 0.03 -4.23 -0.06", "B -1.25 -2.11 0.00", "N 0.06 -2.71 -0.05"], "top_of_the_path": ["Br -0.76 -0.43 0.01", "B -1.00 2.25 0.00", "N -1.23 3.69 -0.02", "B 1.42 -2.08 0.02", "N 2.56 -2.92 0.01", "B 2.35 -0.22 0.02", "N 3.71 -0.76 0.01", "B 0.86 2.14 0.01", "N 2.20 1.26 0.02", "B 0.00 4.40 -0.02", "N 1.18 3.60 -0.01", "B 3.80 -2.19 0.00", "B 3.54 2.05 0.01", "B -4.99 0.04 0.00", "N -3.71 -0.67 0.01", "N -4.98 1.48 0.00", "B -2.46 -4.35 0.02", "B -3.69 -2.12 0.01", "N -2.43 -2.87 0.02", "B -2.58 0.19 0.01", "B -3.71 2.23 -0.01", "N -2.42 1.57 0.00", "B 0.07 -4.36 0.02", "B -1.13 -2.31 0.03", "N 0.14 -2.90 0.03"]}, "run_times": ["r²SCAN+rVV10 relaxations of the perfect sheet's unit in VASP, at eight lattice constants (2 atoms): 412 s on 8 vCPUs (AMD EPYC).", "r²SCAN+rVV10 relaxation in VASP, with any trials of other spin states, 8 runs (68 to 69 atoms): 303 to 7,298 s each on 16 vCPUs (AMD EPYC, Intel Xeon).", "a search for resting places and paths, by the learned potential PET-MAD-S 1.6 (69 atoms): 395 s on 8 vCPUs (AMD EPYC).", "r²SCAN+rVV10 relaxation of one image across its path, in VASP, 12 runs (69 atoms): 500 to 5,912 s each on 16 vCPUs (AMD EPYC, Intel Xeon).", "r²SCAN+rVV10 search for a saddle in VASP, which didn't settle (69 atoms): 6,595 s on 16 vCPUs (AMD EPYC).", "r²SCAN+rVV10 search for a saddle in VASP, with the guest's vibrations and any trials of other spin states there (69 atoms): 3,611 s on 16 vCPUs (AMD EPYC).", "single points in VASP, with any trials of other spin states, by r²SCAN+rVV10, rev-vdW-DF2, RPBE+D3(0), 3 runs (68 to 69 atoms): 422 to 1,790 s each on 16 vCPUs (AMD EPYC).", "single points in VASP, with any trials of other spin states, by r²SCAN+rVV10, HSE06+D3(BJ), 3 runs (68 to 69 atoms): 208 to 656 s each on 32 vCPUs (AMD EPYC, Intel Xeon).", "single points in VASP, with any trials of other spin states, by r²SCAN+rVV10 (68 atoms): 2,166 s on 16 vCPUs (AMD EPYC).", "the guest's vibrations by finite differences, in r²SCAN+rVV10, in VASP (69 atoms): 924 s on 16 vCPUs (AMD EPYC).", "single points in VASP, with any trials of other spin states, by r²SCAN+rVV10, rev-vdW-DF2, RPBE+D3(0), 2 runs (1 to 2 atoms): 210 to 493 s each on 8 vCPUs (AMD EPYC).", "single points in VASP, with any trials of other spin states, by r²SCAN+rVV10, HSE06+D3(BJ), 2 runs (1 to 2 atoms): 146 to 341 s each on 8 vCPUs (AMD EPYC).", "single points in VASP, with any trials of other spin states, by r²SCAN+rVV10 (1 atoms): 458 s on 8 vCPUs (AMD EPYC).", "r²SCAN+rVV10 relaxation in VASP, with any trials of other spin states (2 atoms): 178 s on 8 vCPUs (AMD EPYC)."]}